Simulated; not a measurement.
{"material": "amorphous Hf₆₈Zr₁₇Al₁₀Si₅ oxide", "nominal_atomic_percent": {"Al": 3.39, "Hf": 23.05, "O": 66.1, "Si": 1.69, "Zr": 5.76}, "how_its_cells_were_made": "The learned potential PET-MAD-S 1.6 cooled 6 melts of about 100 atoms (starting temperature 4300 to 4500 K) at 94 to 99 K/ps, with its pressure corrected to DFT's, to 45% of their starting temperature, and then to 300 K in a few ps. VASP, in r²SCAN+rVV10 without spin, then relaxed each glass's atoms and volume at 0 K. Springs kept the hot anions from pairing. So fast a quench leaves more disorder than a real glass has, and the composition may really crystallise or unmix.", "cell": "Number 4 of 6. One cell's values scatter about the glass's.", "atoms_in_the_cell": {"Al": 4, "Hf": 23, "O": 68, "Si": 2, "Zr": 6}, "structure": {"method": "A learned potential's quench, last relaxed in r²SCAN+rVV10 by our DFT code.", "cubic_cell_side_angstrom": 10.723, "positions_angstrom": {"Al": [[5.88, 0.9, 7.2], [5.56, 2.03, 4.37], [8.88, 2.47, 6.07], [2.3, 5.71, 6.55]], "Hf": [[9.92, 8.95, 2.42], [7.11, 5.26, 4.76], [5.15, 5.28, 1.19], [6.81, 8.08, 1.08], [1.65, 6.5, 2.27], [8.33, 7.19, 8.64], [10.12, 4.76, 4.63], [8.4, 10.59, 10.38], [3.73, 7.13, 9.77], [5.73, 2.51, 10.37], [8.32, 10.19, 6.42], [0.56, 6.29, 9.86], [2.63, 3.94, 9.68], [5.4, 8.2, 6.65], [3.1, 2.01, 7.15], [10.43, 7.43, 6.12], [2.89, 4.14, 4.14], [6.07, 4.86, 8.11], [10.72, 1.93, 0.97], [8.81, 5.6, 1.34], [4.58, 7.17, 3.8], [1.99, 8.99, 4.54], [7.83, 2.64, 2.29]], "O": [[1.16, 5.0, 3.52], [4.87, 1.7, 5.99], [2.68, 3.8, 6.1], [9.59, 1.68, 2.57], [3.35, 10.71, 7.43], [1.75, 0.62, 1.2], [6.21, 9.67, 10.59], [4.02, 8.63, 5.22], [0.75, 8.26, 1.26], [0.92, 10.3, 8.98], [9.26, 5.9, 10.04], [0.06, 5.88, 1.2], [9.73, 0.8, 6.02], [8.56, 7.42, 2.17], [8.59, 8.26, 6.9], [5.82, 4.66, 6.23], [4.55, 0.97, 0.59], [8.66, 4.54, 3.05], [6.8, 3.19, 3.98], [8.3, 8.48, 10.25], [5.5, 0.76, 8.99], [10.16, 10.36, 0.7], [5.93, 8.8, 2.9], [4.06, 3.49, 0.54], [1.73, 2.49, 3.29], [0.5, 4.38, 9.4], [1.88, 7.52, 6.34], [3.9, 8.01, 7.96], [10.39, 7.14, 8.18], [8.03, 9.69, 4.44], [6.02, 5.86, 3.0], [1.9, 2.26, 8.78], [0.39, 7.63, 3.84], [6.3, 9.94, 6.88], [0.52, 5.52, 6.13], [2.48, 0.14, 4.42], [4.35, 3.15, 8.58], [10.27, 2.84, 4.89], [9.17, 3.56, 0.72], [3.58, 9.56, 10.17], [4.24, 2.75, 3.4], [8.86, 10.63, 8.42], [0.19, 10.13, 3.61], [6.45, 3.7, 1.19], [3.45, 5.93, 5.08], [7.01, 6.15, 0.48], [1.32, 1.47, 6.45], [3.54, 5.49, 2.57], [2.88, 8.04, 2.94], [8.95, 6.41, 5.02], [7.97, 9.87, 1.89], [6.29, 7.02, 8.15], [4.81, 5.38, 9.77], [4.82, 7.36, 0.8], [1.81, 7.99, 9.52], [9.67, 2.83, 7.64], [2.41, 5.95, 0.22], [6.13, 7.08, 5.22], [9.89, 1.71, 9.91], [2.56, 5.62, 8.36], [8.43, 4.12, 5.73], [6.38, 0.78, 3.36], [1.63, 3.13, 0.73], [7.41, 1.45, 6.52], [8.07, 5.24, 8.07], [0.56, 9.42, 6.25], [7.34, 1.42, 0.48], [7.05, 3.29, 9.11]], "Si": [[4.89, 10.51, 10.23], [7.0, 10.0, 3.24]], "Zr": [[3.07, 2.06, 1.77], [9.15, 3.85, 9.28], [0.68, 1.15, 4.51], [1.47, 9.7, 0.08], [2.15, 9.16, 7.69], [0.0, 1.14, 7.98]]}}, "density": {"method": "The volume that VASP's r²SCAN+rVV10 gave after the learned potential's quench.", "known_error": "It was 4% from the measured density (root mean square) in 45 oxide glasses and dense films.", "g_per_cm3": 7.95}, "thermal_conductivity": {"method": "Calculated by the harmonic theory of Allen and Feldman, in r²SCAN+rVV10 without spin, by our plane-wave PAW DFT code. That relaxed the cell's atoms again at its volume, to 0.003 eV/Å, and found its force constants by perturbation theory, at 500 eV and Γ. They were interpolated to 4×4×4 wavevectors, with the long-ranged forces of the Born charges. A mode's diffusivity sums its couplings to the others by the heat flux, and we gave that sum's delta function a Gaussian's standard deviation of 1.2 meV, which is four spacings of the lower half of the modes. The modes have Bose–Einstein statistics, and the structure is frozen at every temperature. Anharmonicity, the long free paths of sound waves, any electrons' heat and a film's interfaces are left out.", "known_error": "It usually reads low, and it failed its check on films. For about 55 bulk oxide glasses at room temperature, it gave a median 0.8 of the measured value, and 0.65 to 1.1 for eight in ten. About a quarter of those were measured as diffusivities, which we multiplied by our own heat capacities. For 19 oxide and nitride films the median was 0.8 too, but that range was 0.5 to 1.6, and it predicted the changes between one laboratory's films no better than assuming none. In–Zn and In–Ga–Zn oxides read 0.45 to 0.75, and no oxide of Hf or Zr could be checked. Other temperatures are nearly unchecked, and the cold values can be much lower still, as Si₃N₄'s was at 100 K.", "at_300_k_w_per_m_k": 0.892, "along_x_y_and_z_at_300_k_w_per_m_k": [0.934, 0.912, 0.832], "by_temperature_w_per_m_k": {"100 K": 0.413, "150 K": 0.589, "200 K": 0.723, "250 K": 0.822, "300 K": 0.892, "400 K": 0.981, "500 K": 1.03, "600 K": 1.06}}, "dielectric_response": {"method": "Perturbation theory in r²SCAN+rVV10 by our DFT code, on a shifted 2×2×2 mesh, with the ions' part from the harmonic modes at Γ. One soft mode can dominate that part in a cell.", "known_error": "These weren't themselves checked against measurements. In 356 oxide cells both constants were a median 2% above those of a method in VASP, whose static constant erred by about 25% against measured oxides. That one was 1.6 to 1.8 times too high for five of nine films with much La or Zr, and only 0.4 to 0.6 of the four highest measured constants, those of Nb₂O₅, SrTa₂O₆, LaLuO₃ and a bismuth borate.", "electronic_dielectric_constant": 4.23, "static_dielectric_constant": 18.3, "mean_born_charges_e": {"Al": 3.15, "Hf": 4.88, "O": -2.39, "Si": 3.53, "Zr": 5.1}}, "run_times": ["r²SCAN+rVV10 relaxation, perturbation theory with a field and Allen–Feldman sums in our DFT code (103 atoms): 893 s on 16 vCPUs (AMD EPYC)."]}